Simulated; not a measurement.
{"formula": "Sr2TeF2", "space_group": "I4/mmm", "property": "self-trapping of a carrier as a small polaron", "of": {"carrier": "electron"}, "method": {"name": "r²SCAN supercell at one k-point, searched from several distortions in PBEsol, with the carrier's self-interaction avoided by taking its energy from an orbital of the distorted, neutral cell and its forces from a run with a twentieth of it", "program": "VASP 6.6.1, with our DFT code for the permittivities", "known_error": "In 34 cases in oxides and halides, of which only three were free holes, it agreed with measurement on whether a carrier traps itself."}, "notes": ["A starting distortion around a single atom was calculated for Sr, and for no other element.", "The values leave out spin–orbit coupling.", "The remaining notes are on the crystal's structure and ground state.", "The gap in r²SCAN is typically 20 to 30% too narrow, by our tests."], "structure": {"cell": {"a": 4.161, "c": 13.18}, "sites": [["Sr", "4e", 0, 0, 0.3534], ["Te", "2a", 0, 0, 0], ["F", "4d", 0, 0.5, 0.25]], "relaxed_in": "r²SCAN", "starting_structure": "a calculated one, made by putting other elements into a structure from the Materials Project or the Crystallography Open Database and relaxing it with the learned potential PET-OMat"}, "values": {"trapping_energy_eV": 0.0}, "ground_state": {"method": "r²SCAN", "program": "our DFT code", "energy_above_hull_meV_per_atom": 16, "magnetic_order": "none"}, "notes_on_the_results": {"notes": ["The supercell has 60 atoms, and its images lie 11.8 Å apart. In that cell, at one mean-value k-point, away from Γ, VASP relaxed two starting distortions with PBEsol, in which none bound the electron, and then the likeliest of them with r²SCAN. In r²SCAN, at that k-point, the undistorted cell's lowest empty orbital is 82% on Sr, 11% on Te and 7% on F, counting only what lies within spheres about the atoms, which would miss much of it if it is s-like.", "No self-trapped electron was found. From the likeliest starting structure it spread too far to count as localised in both functionals, even when the forces that it exerts on the atoms were artificially increased. So the trapping energy is given as 0. A large polaron, wider than the cell, isn't ruled out."]}, "run_times": {"this_property": ["Our DFT code, r²SCAN single point (5 atoms, 72 k-points): 5 s on 4 vCPUs (Intel Xeon).", "Our DFT code, r²SCAN DFPT Γ-point phonons, permittivity and Born charges with their ground state (5 atoms, 72 k-points, 243-point k-mesh for the density and further k-points of its own for the field's response): 68 s on 4 vCPUs (Intel Xeon).", "pydefect, finite-size charge corrections: 3 s on 4 vCPUs (AMD EPYC)."]}}